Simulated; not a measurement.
{"formula": "FeCo5Al6", "space_group": "Cmmm", "property": "electric field gradients and quadrupole couplings", "method": {"name": "r²SCAN", "program": "dft", "known_error": "In our tests on 74 crystals, none a known magnet or with a U, 83 quadrupole couplings lay typically 10% from the measured ones, but small ones can be far off, and in four salts with nearly degenerate d orbitals Fe's Mössbauer splittings were mostly 1.6 to 3 times too large."}, "notes": ["The gradients are for atoms at rest. Vzz is the tensor's principal value of largest size. A coupling is the size of eQVzz/h, for the isotope's tabulated quadrupole moment Q (Stone, IAEA, INDC(NDS)-0833, 2021). A site's number counts its element's sites in the structure's order.", "The gradients are those of the magnetic state, whose order, uneven filling of the orbitals or slight distortion can give a site a gradient or an asymmetry that the structure's symmetry forbids. Where it makes a site's atoms differ, the largest is given. An NQR line leaves out the hyperfine field of that order, which would split it.", "The remaining notes are on the crystal's structure and ground state.", "r²SCAN puts the magnetic metals Cr, Fe and Co too low in energy beside many of their compounds, so one that has been made can seem unstable, most of all where that element is among its competing phases."], "caution": "Some of these results are doubtful; see the notes after them.", "values": {"sites": {"Fe": {"Vzz_1e21_V_per_m2": -0.43, "asymmetry": 0.41}, "Co1": {"Vzz_1e21_V_per_m2": -1.69, "asymmetry": 0.05, "isotope": "59Co", "quadrupole_coupling_size_MHz": 17.2, "highest_NQR_line_MHz": 3.68}, "Co2": {"Vzz_1e21_V_per_m2": 1.17, "asymmetry": 0.15, "isotope": "59Co", "quadrupole_coupling_size_MHz": 11.9, "highest_NQR_line_MHz": 2.55}, "Co3": {"Vzz_1e21_V_per_m2": 0.22, "asymmetry": 0.15, "isotope": "59Co", "quadrupole_coupling_size_MHz": 2.22, "highest_NQR_line_MHz": 0.475}, "Al1": {"Vzz_1e21_V_per_m2": -0.36, "asymmetry": 0.83, "Vzz_axis": "along a", "isotope": "27Al", "quadrupole_coupling_size_MHz": 1.28, "highest_NQR_line_MHz": 0.348}, "Al2": {"Vzz_1e21_V_per_m2": -0.22, "asymmetry": 0.55, "Vzz_axis": "at 13° to its shortest bond (to Fe)", "isotope": "27Al", "quadrupole_coupling_size_MHz": 0.772, "highest_NQR_line_MHz": 0.22}}}, "structure": {"cell": {"a": 3.995, "b": 11.985, "c": 5.653}, "sites": [["Fe", "2a", 0, 0, 0], ["Co", "2d", 0, 0, 0.5], ["Co", "4i", 0, 0.3319, 0], ["Co", "4j", 0, 0.3323, 0.5], ["Al", "4l", 0, 0.5, 0.2474], ["Al", "8n", 0, 0.1656, 0.2482]], "relaxed_in": "r²SCAN", "starting_structure": "a calculated one from the Alexandria database"}, "ground_state": {"method": "r²SCAN", "program": "dft", "energy_above_hull_meV_per_atom": 9, "magnetic_order": "ferrimagnetic", "kind_of_order_is_decided_in_this_method": false}, "notes_on_the_results": {"notes": ["By Löwdin's projections, Al1's p orbital along the axis of Vzz holds 0.80 electrons, and the two across it 0.80 each on average; Al2's p orbital along the axis of Vzz holds 0.80 electrons, and the two across it 0.80 each on average. These counts move charge from anions to cations, so they compare only between sites with like neighbours, and to about 0.03 electron. In our tests an imbalance of under 0.2 electron followed the gradient poorly.", "At Fe, Co1, Co2 and Co3, a coarser mesh of k-points may change the gradient by up to a quarter, or by 0.04 × 10²¹ V/m² where it is small.", "Where the asymmetry is near 1, Vzz's sign and axis say little.", "The remaining notes are on the crystal's structure and ground state.", "The magnetic order is undecided, since the lowest states are too close to rank with confidence. DFT often gives a metal weak moments that the real one lacks, so this one's may not be real."]}, "run_times": {"this_property": ["r²SCAN single point with electric field gradients, 2 runs (12 atoms, spin-polarised): 66 s (648 k-points) and 1.9 min (1,344 k-points) on 16 vCPUs (AMD EPYC).", "r²SCAN single point (12 atoms, 648 k-points, spin-polarised): 69 s on 16 vCPUs (AMD EPYC).", "Together these used 67 vCPU-minutes."]}}